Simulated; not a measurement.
{"formula": "Pd6CuAl2", "space_group": "P4_2/mnm", "property": "orbital make-up of the electronic states", "method": {"name": "r²SCAN, with Löwdin's projections of the states", "program": "our DFT code", "known_error": "In our tests on 61 crystals, our DFT code and VASP agreed within 0.05 eV on a centre and 1 point on a share nine times in ten, but another choice of orbitals often changes a share by 10 to 60% of itself, and typically moves a centre by 0.1 eV, or by 0.3 for an early metal's d and 0.7 for a metal's p."}, "notes": ["Our DFT code projects the states on free atoms' orbitals, made orthogonal by Löwdin's method, and our own script averages over energy, so counts and shares are approximate.", "A shell's centre is the mean energy of the middle 80% of its filled states, over all its element's atoms, and its marks are the means around their 10% and 90% points. Its count includes its share of the bonds, so a formally empty shell has one too.", "Energies are from the Fermi level, and states are counted down to −12 eV, or −17 for Al 3p. A shell may have gaps between its marks, so its centre is a mean and needn't be a level. Weight in a distant band can pull a mark far out, and the centre too.", "Densities of states are of both spins, and are converged to about 5%, except beside narrow peaks and in dips. Those at the Fermi level are averaged over about 0.1 eV, so beside a steep edge they take in its tail.", "The rest of the states lies in shells that aren't named, such as most elements' outer s, or in no orbital, as between the atoms. Most metals' empty p shells aren't projected on, so their neighbours' counts and shares take in part of that weight."], "structure": {"cell": {"a": 7.892, "c": 4.088}, "sites": [["Pd", "4f", 0.3684, 0.3684, 0], ["Pd", "8i", 0.0229, 0.3238, 0], ["Cu", "2a", 0, 0, 0], ["Al", "4g", 0.3052, 0.6948, 0]], "relaxed_in": "r²SCAN", "starting_structure": "a calculated one from the Alexandria database"}, "values": {"filled_shells": {"Pd 4d": {"electrons_per_atom": 9.4, "centre_eV": -3.01, "lower_mark_eV": -5.0, "upper_mark_eV": -1.1}, "Cu 3d": {"electrons_per_atom": 9.7, "centre_eV": -2.46, "lower_mark_eV": -4.3, "upper_mark_eV": -1.1}, "Al 3p": {"electrons_per_atom": 2.0, "centre_eV": -3.89, "lower_mark_eV": -6.0, "upper_mark_eV": -0.8}}, "states_at_the_fermi_level_per_eV_per_atom": 0.38, "mean_states_per_eV_per_atom_in_ranges_from_the_fermi_level": {"−1.5 to 0 eV": 0.97, "−0.3 to 0 eV": 0.43, "0 to 0.3 eV": 0.34, "0 to 1.5 eV": 0.31}, "shares_at_the_fermi_level_percent": {"Pd 4d": 50, "Al 3p": 21, "Cu 3d": 6, "the rest": 23}, "states_at_the_fermi_level_per_eV_per_atom_of_its_element": {"Pd 4d": 0.29, "Cu 3d": 0.2, "Al 3p": 0.36}}, "ground_state": {"method": "r²SCAN", "program": "our DFT code", "energy_above_hull_meV_per_atom": 16, "magnetic_order": "none"}, "notes_on_the_results": {"notes": ["Within 1.5 eV of the Fermi level the density of states, per eV and atom and averaged over about 0.1 eV, is highest (1.69) at the lower end of that range. Within 1.5 eV of the Fermi level it is lowest (0.25) at +0.50 eV.", "The remaining notes are on the crystal's structure and ground state.", "The crystal lies 16 meV per atom above another structure of this formula, one from Alexandria in space group Fmmm."]}, "run_times": {"this_property": ["Our DFT code, r²SCAN single point with density of states (18 atoms, 225 k-points, 1,296-point k-mesh for the density of states): 41 s on 16 vCPUs (Intel Xeon)."]}}